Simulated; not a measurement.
{"step": "Ru(EtCp)(dmpd)* + O* → Ru(CH3C(CH2)CHC(CH2)CH2)(EtCp)* + OH*", "abbreviations": {"dmpd": "2,4-dimethylpentadienyl, C7H11", "EtCp": "ethylcyclopentadienyl, C7H9"}, "face": "Ru(10-15)", "about": "Part of a network of reactions for the thermal atomic layer deposition of Ru on itself. The slab was cut from the crystal at rev-vdW-DF2's lattice (a = 2.711, c = 4.276 Å), and is 7.2 Å thick, with its lowest 50% of atoms held. It has narrow (0001) terraces, between steps of both close-packed sorts. In rev-vdW-DF2's tests of this slab with Cl, CO and an adatom, a finer k-mesh than the energies' moved an energy of adsorption by up to 0.01 eV (0.6%), a wider cell (where the site was the same) by 0.01 eV (0.6%), and more held layers by 0.13 eV (7.0%), where the percentages are of those energies' mean size.", "method": "Plane-wave PAW DFT in our DFT code. rev-vdW-DF2 made the structures and vibrations, from starts that learned potentials proposed, and r²SCAN+rVV10, optB88-vdW and RPBE are single points on those structures. optB88-vdW is close kin to rev-vdW-DF2, so their agreement shows little, and RPBE has no dispersion, so it binds large fragments too weakly. A star marks what is adsorbed. Each fragment is alone in its cell on a clean face, where a film that grows is crowded and rough. Energies are electronic, with no zero-point energy unless they say so. The slab is Ru100, with its lowest 50 atoms held, in a cell of 1.69 nm² by 25 Å, with a dipole correction. Its k-mesh is 2×2 shifted for structures and 2×2 shifted for energies, which are extrapolated from a Gaussian smearing of 0.2 eV. Each energy had a search for lower electronic states. rev-vdW-DF2's also tested for a magnet, and the other methods have spin only where it found one. Wavenumbers are with the slab held still, so by the reduced mass the stretch of a bond to one of its atoms is too low, by up to about half where that atom is much the lighter. Reactants and products are each at their lowest found, and apart, from runs that aren't among those timed here. For a metal complex that any cycle doses, a whole silane, H2, O2, O3 and N2O, that is only among the forms in which it lands from the gas. Atoms count as bonded within 1.22 times the sum of their covalent radii plus 0.1 Å, and hollows of different stacking aren't told apart.", "search": "The learned potential PET-MAD began 18 scans and 40 guesses with the bonds half made, and refined the lowest, which it also tried at 24 other places. Another learned potential climbed from 32 copies of the lowest tops. A second search began from a low pose of Ru(EtCp)(dmpd)* that DFT had relaxed. DFT tried 5 of the lowest paths, and a lower one may exist. Moves between sites and conformers are taken to be faster than the step. One calculator jumped between all these structures, which is the likely cause of any warning on its trajectory's energy.", "known_errors": ["Against 15 barriers of small molecules on Ru, Rh, Ir and NiAl, derived from measurements (three are those of functionals that match molecular beams, one of them RPBE), the mean absolute error was 0.41 eV (46% of the mean size) in rev-vdW-DF2, 0.50 (55%) in r²SCAN+rVV10, 0.35 (39%) in optB88-vdW and 0.16 (18%) in RPBE. On average rev-vdW-DF2 put the 7 from the gas 0.56 eV (77%) too low, the 5 splittings on the surface 0.29 eV (31%) too low and the 3 recombinations 0.28 eV (22%) too high. In rev-vdW-DF2, 29 differences between them of over 0.2 eV (0.87 on average) were 58% off, and 86% had the right sign. So rev-vdW-DF2 missed our pass mark (0.2 eV and 25%, with differences under 50% off and 85% right in sign). RPBE met it. Trends between faces are barely tested. No measured case had a halogen, a precursor or a large ligand, or was on Mo or a silicide.", "In all 26 whole reactions that were checked against tabulated enthalpies (of metal halides, carbonyls and RuO₄), all four methods put the way from the gaseous precursor to the film too far uphill, by a mean 1.6 to 1.9 eV a molecule (47% to 57% of the mean size). Their spread doesn't show this error, and how it's shared among the steps is unknown.", "A random 162 steps were searched again on PET-MAD alone, about three times as hard and from another seed. In rev-vdW-DF2 its top was over 0.1 eV lower (about 14% of a typical barrier) in 24, and that much higher in 11. Only 10 of the lower ones were converged saddles that lead to the products, and those were at most 0.5 eV lower.", "As a test of the program alone, VASP made r²SCAN+rVV10 single points on the same structures for 1099 steps of smaller fragments without spin. Its barriers differed from our DFT code's by a mean 0.004 eV (0.6% of their mean size), and by at most 0.03."], "outcome": "The top is a saddle that was converged on DFT's forces, with a negative curvature along its mode. DFT relaxations from its two sides gave the structures before and after it. Those could stop at 0.05 eV/Å, so either may be a shelf and no true minimum.", "top_above_the_reactants_eV": {"r²SCAN+rVV10": 1.79, "optB88-vdW": 2.04, "RPBE": 2.84}, "reaction_energy_eV": {"r²SCAN+rVV10": -0.98, "optB88-vdW": -0.86, "RPBE": -0.22, "signs": "agree"}, "rates": {"about": "By transition-state theory, at kT/h over the highest in free energy of the top and the two sides, with no tunnelling, diffusion or count of equivalent paths. Where two fragments meet, a constant is per site, and is to be multiplied by both coverages. The adsorbate's atoms vibrate harmonically on a rigid slab, with imaginary modes and those under 50 cm⁻¹ raised to that, which understates the entropy of what is loosely bound.", "°C": [200, 300, 400], "forward": {"rev-vdW-DF2_zero_point_change_to_the_top_eV": -0.27, "rev-vdW-DF2_prefactor_over_the_top_at_300_°C_per_s": "2.6e+11", "log10_rate_constant_per_s": {"rev-vdW-DF2": [-3.9, -1.2, 0.7], "r²SCAN+rVV10": [-4.8, -2.0, 0.1], "optB88-vdW": [-7.5, -4.2, -1.8], "RPBE": [-16.0, -11.2, -7.8], "range": [12.1, 10.0, 8.5], "range_without_RPBE": [3.6, 3.0, 2.5]}}, "backward": {"rev-vdW-DF2_zero_point_change_to_the_top_eV": -0.18, "rev-vdW-DF2_prefactor_over_the_top_at_300_°C_per_s": "5.7e+11", "log10_rate_constant_per_s": {"rev-vdW-DF2": [-14.8, -10.2, -7.0], "r²SCAN+rVV10": [-15.7, -11.0, -7.6], "optB88-vdW": [-17.2, -12.2, -8.7], "RPBE": [-18.9, -13.6, -9.9], "range": [4.1, 3.4, 2.9], "range_without_RPBE": [2.4, 2.0, 1.7]}}}, "in_rev-vdW-DF2": {"apart": {"Ru(EtCp)(dmpd)*": "Ru to 3 Ru; C to 1 Ru (×4)", "O*": "O to 2 Ru", "Ru(CH3C(CH2)CHC(CH2)CH2)(EtCp)*": "Ru to 5 Ru; C to 1 Ru (×8); H to 1 Ru", "OH*": "O to 2 Ru"}, "along_the_path": {"before": {"eV_against_the_top_on_the_structures_mesh": -1.27, "parting_C16–H19_Å": 1.15, "forming_H19–O36_Å": 3.12, "bonded": "Ru to 5 Ru; C to 1 Ru (×3); H to 1 Ru (×4); C to 2 Ru (×2); O to 2 Ru"}, "top": {"eV_against_the_top_on_the_structures_mesh": 0.0, "parting_C16–H19_Å": 1.43, "forming_H19–O36_Å": 1.35, "bonded": "Ru to 5 Ru; C to 1 Ru (×4); H to 1 Ru (×3); C to 2 Ru (×2); O to 2 Ru"}, "after": {"eV_against_the_top_on_the_structures_mesh": -1.29, "parting_C16–H19_Å": 2.78, "forming_H19–O36_Å": 0.98, "bonded": "Ru to 5 Ru; C to 1 Ru (×4); H to 1 Ru (×3); C to 2 Ru (×2); O to 2 Ru"}}, "at_the_top": {"bonds_to_the_slab_Å": {"Ru1–Ru(s)": [2.65, 2.65, 2.76, 2.77, 2.8], "C2–Ru(s)": [2.28], "H3–Ru(s)": [1.85], "C10–Ru(s)": [2.1], "C13–Ru(s)": [2.15], "C16–Ru(s)": [2.4], "C32–Ru(s)": [2.17, 2.39], "H33–Ru(s)": [1.95], "C34–Ru(s)": [2.19, 2.29], "H35–Ru(s)": [1.9], "O36–Ru(s)": [1.98, 1.99]}, "own_bonds_Å": {"Ru1–C2": 2.2, "C2–H3": 1.17, "Ru1–C5": 2.44, "C2–C5": 1.43, "C5–C6": 1.52, "C5–C10": 1.47, "C10–C12": 1.46, "C12–C13": 1.46, "C12–C16": 1.48, "C20–C24": 1.53, "Ru1–C27": 2.49, "C24–C27": 1.5, "Ru1–C28": 2.15, "C27–C28": 1.42, "Ru1–C30": 2.31, "C28–C30": 1.44, "C30–C32": 1.47, "C32–H33": 1.15, "C27–C34": 1.47, "C32–C34": 1.47, "C34–H35": 1.16}, "bader_charge_e": -1.46, "bader_charges_e": {"Ru1": 0.31, "C2": -0.21, "C5": -0.05, "C6": 0.03, "C10": -0.13, "C12": -0.07, "C13": -0.15, "C16": -0.27, "C20": 0.02, "C24": 0.06, "C27": -0.07, "C28": -0.11, "C30": -0.11, "C32": -0.17, "C34": -0.2, "O36": -0.95}, "work_function_eV": {"clean": 4.87, "with_it": 3.95}, "d_band_centre_of_the_bonded_atoms_when_clean_eV": -1.43, "largest_move_of_a_slab_atom_Å": 0.22, "wavenumbers_cm-1": "1656i 58 79 81 85 115 117 123 131 135 168 171 194 199 222 229 238 255 275 285 309 337 351 356 369 379 404 424 434 479 514 542 544 555 584 589 608 624 647 724 733 741 756 768 786 810 828 848 866 873 891 930 937 950 956 977 982 1002 1014 1021 1033 1058 1118 1124 1172 1177 1194 1197 1228 1233 1269 1270 1289 1293 1319 1329 1339 1350 1352 1377 1384 1403 1414 1416 1433 1437 1444 1454 1476 2255 2294 2433 2797 2867 2914 2914 2918 2933 2951 2979 2981 2985 3010 3019 3026 3046 3111 3189"}}, "notes": ["Whatever has over nine atoms other than H is in a wider cell than the rest. Each energy is taken against its own cell's clean slab."], "doubts": ["Some of these results are doubtful; see the notes after them."], "notes_on_the_results": {"doubts": ["Ru(CH3C(CH2)CHC(CH2)CH2)(EtCp)* has a ring that lies on the slab, and holds its Ru by only one carbon, so it's well on the way to splitting."]}, "run_times": ["a search for a fragment's poses with the learned potential PET-MAD (135 atoms): 2,777 s on 16 vCPUs (AMD EPYC).", "a search for a step's saddles with the learned potential PET-MAD, 2 runs (136 atoms): 2,594 to 3,579 s each on 16 vCPUs (AMD EPYC, Intel Xeon).", "rev-vdW-DF2 search for a saddle and its ends in our DFT code, with the learned potential PET-MAD choosing the steps, 2 runs (136 atoms): 2,121 to 6,345 s each on 16 vCPUs (Intel Xeon).", "rev-vdW-DF2 relaxation of a slab in our DFT code (100 atoms): 60 s on 16 vCPUs (AMD EPYC).", "rev-vdW-DF2 single point on a slab in our DFT code, with a search for lower electronic states, 3 runs (100 to 136 atoms): 44 to 911 s each on 16 vCPUs (AMD EPYC, Intel Xeon).", "r²SCAN+rVV10 single point on a slab in our DFT code, with a search for lower electronic states, 2 runs (100 to 136 atoms): 226 to 429 s each on 16 vCPUs (AMD EPYC, Intel Xeon).", "optB88-vdW single point on a slab in our DFT code, with a search for lower electronic states, 2 runs (100 to 136 atoms): 54 to 177 s each on 16 vCPUs (AMD EPYC, Intel Xeon).", "RPBE single point on a slab in our DFT code, with a search for lower electronic states, 2 runs (100 to 136 atoms): 59 to 136 s each on 16 vCPUs (Intel Xeon).", "searches for saddles and their ends with a learned potential, and not DFT (136 atoms): 74 s on one shared H100.", "rev-vdW-DF2 force constants of an adsorbate by finite differences in our DFT code, 6 runs (136 atoms): 1,545 to 2,654 s each on 16 vCPUs (AMD EPYC, Intel Xeon)."]}